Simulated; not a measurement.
{"formula": "Hf2V4Si3C3", "space_group": "C2/c", "property": "relaxed structure and formation energy", "method": {"name": "r²SCAN", "program": "dft", "known_error": "On magnetic metals in our tests, it missed measured formation enthalpies by 0.08 eV per atom and volumes by 2% on average. Its competing phases and elements may have used any of our builds. Put on one zero, their energies agreed within 0.13 meV per atom in nine of ten, but about one magnetic run in fifty ended in another state."}, "notes": ["The values with spin–orbit coupling rest on a further run, with no atom moved and the spins started along c. All the others leave it out.", "The hull is built from a list of measured and predicted phases of these elements, in the same method. Most of those were relaxed by a learned potential and then loosely by DFT, which in a few left the potential's cell as it was.", "In our tests the cohesive energies of 22 transition metals missed by 0.4 eV per atom on average, and a compound carries its elements' errors in proportion.", "The states at the Fermi level are averaged over about 0.1 eV.", "A label such as V1 counts that element's sites, in the structure's order.", "Our list of phases has no other structure of this formula, so none was compared."], "caution": "Some of these results are doubtful; see the notes after them.", "structure": {"cell": {"a": 8.975, "b": 5.181, "c": 12.979, "beta": 103.72}, "sites": [["Hf", "8f", 0.0417, 0.0809, 0.885], ["V", "8f", 0.1117, 0.4108, 0.083], ["V", "8f", 0.2243, 0.4203, 0.4169], ["Si", "4e", 0, 0.4517, 0.25], ["Si", "8f", 0.2306, 0.1446, 0.2506], ["C", "4c", 0.25, 0.25, 0], ["C", "8f", 0.0848, 0.2538, 0.4999]], "relaxed_in": "r²SCAN", "before_relaxation": {"source": "a calculated one from the Open Quantum Materials Database", "space_group": "C2/c", "cell": {"a": 9.027, "b": 5.219, "c": 12.988, "beta": 103.69}, "sites": [["Hf", "8f", 0.0429, 0.0811, 0.8867], ["V", "8f", 0.1115, 0.4122, 0.0831], ["V", "8f", 0.224, 0.4199, 0.4169], ["Si", "4e", 0, 0.4624, 0.25], ["Si", "8f", 0.2253, 0.1404, 0.2504], ["C", "4c", 0.25, 0.25, 0], ["C", "8f", 0.0844, 0.2526, 0.4999]]}}, "values": {"formation_energy_eV_per_atom": -0.697, "energy_above_hull_meV_per_atom": 82, "cohesive_energy_eV_per_atom": 6.38, "band_gap_eV": 0.0, "states_at_fermi_level_per_eV_per_atom": 0.56, "unenhanced_sommerfeld_coefficient_mJ_per_K2_per_mol_of_atoms": 1.32, "density_g_per_cm3": 7.71, "volume_Å3_per_atom": 12.22, "magnetic_order": "antiferromagnetic", "kind_of_order_is_decided_in_this_method": false, "net_moment_μB_per_formula_unit": 0.0, "formation_energy_with_spin_orbit_eV_per_atom": -0.696, "band_gap_with_spin_orbit_eV": 0.0, "states_at_fermi_level_with_spin_orbit_per_eV_per_atom": 0.56, "dimensions_of_bonding": 3, "is_polar": false, "nearest_neighbours_Å": {"V–C": 2.0, "Hf–C": 2.26, "V–Si": 2.58}, "neighbours": {"Hf": "3 C (2 at 2.26 and 1 at 2.27 Å), 6 Si at 2.90 to 3.32 Å, 8 V at 2.97 to 3.05 Å and 2 Hf at 3.35 and 3.41 Å", "V1 and V2": "3 C at 2.00 to 2.03 Å, 3 Si at 2.58 to 2.60 Å, 5 V at 2.73 to 3.02 Å and 4 Hf at 2.97 to 3.05 Å", "Si1 and Si2": "4 V at 2.58 to 2.60 Å, 4 Si at 2.61 to 2.62 Å and 4 Hf at 2.90 to 3.32 Å", "C1 and C2": "4 V at 2.00 to 2.03 Å and 2 Hf at 2.26 to 2.27 Å [CV₄Hf₂ octahedron, angles 85 to 97°]"}, "lowest_mixture_of_other_formulas": [{"formula": "V10Si6C", "space_group": "P-31m", "share_of_atoms": 0.567, "formation_energy_eV_per_atom": -0.683, "structure_is_by_analogy": true}, {"formula": "HfC", "space_group": "Fm-3m", "share_of_atoms": 0.333, "formation_energy_eV_per_atom": -1.086, "structure_is_from": "the Materials Project"}, {"formula": "SiC", "space_group": "P6_3mc", "share_of_atoms": 0.1, "formation_energy_eV_per_atom": -0.3, "structure_is_from": "the Materials Project"}], "energy_above_that_mixture_meV_per_atom": 82}, "notes_on_the_results": {"notes": ["DFT reaches this structure both by itself and after a learned potential has taken the relaxation's first steps. No distortion of lower symmetry was looked for, except any that an order of spins or orbitals brings, so the crystal may be unstable against one.", "Through its 3 C, Hf shares edges with 1 Hf and 2 V, and corners with 1 Hf (Hf–C–Hf 180°) and 8 V. Through its 3 C, each V shares edges with 1 Hf and 2 V, and corners with 4 Hf and 5 V (V–C–V 94 to 180°). That count leaves out Si.", "The formation energy is relative to hcp Hf, bcc V, diamond Si and graphite.", "The magnetic order is undecided, since the lowest states are too close to rank with confidence. DFT often gives a metal weak moments that the real one lacks, so this one's may not be real."]}, "run_times": {"relaxation_and_ground_state": ["The learned potential PET-OMat, first guess at the structure, which DFT may not use (24 atoms): 6 s on 4 vCPUs (AMD EPYC).", "r²SCAN single point, 2 runs (24 atoms, 36 k-points, spin-polarised): 37 to 40 s each on 4 vCPUs (Intel Xeon).", "r²SCAN single point, 55 runs: from 11 s (24 atoms, 120 k-points, light settings) to 3.3 min (48 atoms, 60 k-points, spin-polarised, light settings) on 16 vCPUs, summing to 70 min.", "r²SCAN relaxation, 3 runs (24 atoms, spin-polarised): from 18 s (50 k-points, 5 steps) to 3.2 min (144 k-points, 8 steps) on 16 vCPUs, summing to 4.4 min.", "r²SCAN single point with band energies (24 atoms, 300 k-points, bands at 234 k-points, spin-polarised): 5.5 min on 16 vCPUs (Intel Xeon).", "r²SCAN single point with density of states (24 atoms, 72 k-points, 576-point k-mesh for the density of states, spin-polarised): 79 s on 16 vCPUs (Intel Xeon).", "r²SCAN+SOC single point with density of states (24 atoms, 72 k-points, 576-point k-mesh for the density of states): 6.2 min on 16 vCPUs (Intel Xeon).", "Together these used 23 vCPU-hours."]}}